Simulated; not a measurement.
{"subject": "A step of wet etching: the Ge–O bond of GeCl₃–OGeH₃, attacked in water by F⁻, with 3 further water molecules", "context": "The cluster is a free molecule that stands for one site of GeO₂, with no lattice to hold it. The etchant is met in ammonium fluoride and buffered HF. Clusters and etchants are crossed systematically, so this needn't be a workable etch, and one step's rate isn't a film's etch rate.", "cluster_smiles": "[Cl][Ge:1]([Cl])([Cl])[O:2][GeH3]", "etchant_smiles": "[F-:3]", "numbered_atoms": "1 is the centre, 2 leaves it, and 3 or an atom like it attacks. Protons on N, O, S and halogens are free to move, so the names are of the starting forms.", "total_charge": -1, "method": {"search": "A learned potential (OrbMol-v2), with a correction for the solvent that we fitted to DFT, searched at random for the complexes, intermediates and saddles, with protons passing directly or by way of the other molecules. It kept only paths on which the named etchant breaks the named bond, though a water may bind the centre too, and which leave the cluster's other bonds whole. So an attack by another of the molecules, on another bond or on a capping group may be faster. Most of that search ran on a quicker network that we taught to copy the potential, which then refined the lowest. All structures are closed shells, so no path by way of radicals, or of the solid's own electrons and holes, was searched.", "structures_and_vibrations": "B3LYP-D4 in PySCF, in a C-PCM continuum of water with SMD's radii (but at least 2 Å for metals), then converged the lowest candidates, followed each saddle downhill to both its ends by relaxations in short steps, and gave the vibrations, by differences of its forces. Its basis is def2-SVP on H to F, and def2-TZVP on heavier atoms without the main groups' f functions, with diffuse functions on N, chalcogens and halogens. Every structure, vibration and energy here is from DFT or beyond. ", "energies": "Final energies are single points by PySCF, in the def2-TZVPD basis with density fitting, in SMD's continuum of water at 25 °C, with SMD18's radii for Br and I and at least 2 Å for each metal. Elements past Kr have def2's scalar-relativistic core potentials, and there is no other relativity, no spin–orbit coupling and no counterpoise correction. The second continuum is C-PCM, with 1.2 times the van der Waals radii (1.32 Å for H, and at least 2.4 Å for metals) and no surface tensions. The values in a vacuum are on the same structures. There most ions with two or more negative charges don't bind their last electrons, which only the basis holds in. CCSD(T) is a composite estimate of its basis limit in a vacuum, with ωB97M-V's solvation energy added: Hartree–Fock in quadruple zeta, MP2's correlation extrapolated from triple and quadruple zeta (both by PySCF), and Psi4's DLPNO-CCSD(T) less its local MP2 in triple zeta, with its normal cut-offs, but for a tight one on pairs and looser ones on triples. The bases are jun-cc-pV(n+d)Z for H, B to F and Al to Cl, cc-pwCVnZ for the d block, and aug-cc-pwCVnZ less its highest diffuse shell for the heavier p block, with core potentials from Cu on. The d block's outer cores and the heavier p block's d shells are correlated, and other cores are frozen. On 14 small reactions of ours, the local approximation was 0.014 eV (0.6% of their mean size) from canonical CCSD(T) on average, and at most 0.04 eV (3%), and bound every complex a little too weakly.", "charges_and_bond_orders": "Charges, Wiberg's bond orders (both in intrinsic atomic orbitals) and frontier levels are ωB97M-V's in SMD. Atoms are numbered by their lines in that point's own structure, and angles are in degrees.", "free_energies": "A free energy adds to each method's energy the zero-point and thermal terms of a rigid rotor and harmonic oscillator, with Grimme's free-rotor entropy for soft modes, at 1 mol/L. Each state is the lowest arrangement that was found for it, with no symmetry number or entropy of conformers, so values are for one bond. Changes of conformer and of hydrogen bonds, the moves of protons away from an intermediate's centre or within the reactants' and products' complexes, and a metal's uptake of water are all taken to be fast.", "barriers_and_rates": "The barrier is the largest rise in free energy along the path, from the separate reactants, their complex, or any intermediate that is reached before that rise's top. B3LYP-D4, with estimated thermal terms, judges which minima off the path are so reached. But where such a minimum seemed deep enough to raise the barrier, and its way in lay within about 30 kJ/mol of that top, ωB97M-V at 25 °C settles it for all methods. Every method's barrier is along the path that is lowest by ωB97M-V, which needn't be its own lowest. Rates are Eyring's, with no tunnelling or recrossing. The continuum is that of pure water at 25 °C at every temperature, which is a rough stand-in for a hot or concentrated bath, and its own entropy is counted in the energy. Bringing molecules together costs a gas's entropy here, so a barrier from the separate reactants probably grows too fast with temperature, by roughly 15 kJ/mol in 100 K, and these rates give no reliable activation energy."}, "known_errors": "These calculations missed their check against measurements, in every method. On 31 measured rates of molecules in water, ωB97M-V's barriers are 13 kJ/mol (17%) off on average, which is over a hundredfold in rate. It orders 49 of 53 clearly different pairs of molecules' rates rightly, but its differences are about as far off as the measured ones are large. Against 19 etch rates of Si, Ge and their compounds, each taken as one site's barrier, it's 27 kJ/mol (30%) off, and orders only 16 of 21 clear pairs rightly, so it doesn't predict selectivities. Its 22 activation energies are 30 kJ/mol (51%) too low on average. No molecule tested an oxidation, fluoride's attack on Si, or any bond of Si or Ge but Si–O, and nothing tested HfO₂, ZrO₂, a low-k film or any III–V compound but AlN. In our own tests, three new searches in place of the one, with an earlier and less thorough way of following them up, moved 102 barriers by 4 kJ/mol (6%) on average, 13 of them by over 10, and by at most 26. Converging and vibrating the structures again in a triple-zeta basis on every atom moved 21 smaller cases' barriers by 1.2 kJ/mol (1.4%) on average, and by at most 4. The forces leave out the grid's response. Adding it, on a finer grid, moved 34 structures' free energies by 0.3 kJ/mol on average (0.4% of a typical barrier), and by at most 3.", "separate_reactants": {"about": "The zero of every level is the cluster alone at 1 mol/L, and the etchant together with its waters at 1 mol/L, each in the continuum.", "cluster": {"centre": "Ge2", "centre's_charge": 1.26, "centre's_neighbours": [{"atoms": "Ge2–O5", "group": "O(Ge), which leaves", "length_ang": 1.733, "bond_order": 0.86, "charge": -0.91, "hydrogen_bonds_accepted": 0}, {"atoms": "Ge2–Cl1", "group": "Cl", "length_ang": 2.152, "bond_order": 0.88, "charge": -0.29, "hydrogen_bonds_accepted": 0, "angle_from_the_leaving_atom": 108}, {"atoms": "Ge2–Cl3", "group": "Cl", "length_ang": 2.159, "bond_order": 0.86, "charge": -0.3, "hydrogen_bonds_accepted": 0, "angle_from_the_leaving_atom": 112}, {"atoms": "Ge2–Cl4", "group": "Cl", "length_ang": 2.159, "bond_order": 0.86, "charge": -0.3, "hydrogen_bonds_accepted": 0, "angle_from_the_leaving_atom": 112}], "highest_filled_eV": -11.181, "lowest_empty_eV": -0.117}, "etchant_with_its_waters": {"molecules": "F⁻ + 3 H₂O", "highest_filled_eV": -11.043, "imaginary_modes_counted_as_real_per_cm": ["44i"]}}, "mechanism": "associative: the centre takes a new group, and the bond breaks afterwards", "lowest_path_found": [{"point": "the reactants' complex", "molecules": "Ge₂H₃OCl₃ + F⁻ + 3 H₂O", "free_energy_at_25_C_kJ_per_mol": {"ωB97M-V": 41.5, "PBE0-D3(BJ)": 41.9, "r²SCAN-D4": 39.5, "LC-ωPBE-D3(BJ)": 43.9, "ωB97M-V in C-PCM": 49.2}, "energy_without_thermal_terms_by_ωB97M-V_kJ_per_mol": -26.2, "centre": "Ge2", "centre's_charge": 1.25, "centre's_neighbours": [{"atoms": "Ge2–O5", "group": "O(Ge), which leaves", "length_ang": 1.744, "bond_order": 0.82, "charge": -0.89, "hydrogen_bonds_accepted": 2}, {"atoms": "Ge2–Cl1", "group": "Cl", "length_ang": 2.155, "bond_order": 0.87, "charge": -0.29, "hydrogen_bonds_accepted": 0, "angle_from_the_leaving_atom": 111}, {"atoms": "Ge2–Cl3", "group": "Cl", "length_ang": 2.146, "bond_order": 0.9, "charge": -0.28, "hydrogen_bonds_accepted": 0, "angle_from_the_leaving_atom": 108}, {"atoms": "Ge2–Cl4", "group": "Cl", "length_ang": 2.156, "bond_order": 0.87, "charge": -0.3, "hydrogen_bonds_accepted": 0, "angle_from_the_leaving_atom": 111}], "imaginary_modes_counted_as_real_per_cm": ["29i"]}, {"point": "saddle 1", "what": "Between the two ends of its descents, Ge2–F7 forms.", "unstable_mode_per_cm": "48i", "that_mode_mostly_changes": ["Ge2–F7"], "free_energy_at_25_C_kJ_per_mol": {"ωB97M-V": 41.0, "PBE0-D3(BJ)": 45.9, "r²SCAN-D4": 40.4, "LC-ωPBE-D3(BJ)": 44.2, "ωB97M-V in C-PCM": 45.2}, "energy_without_thermal_terms_by_ωB97M-V_kJ_per_mol": -26.3, "note": "By ωB97M-V, with the thermal terms, it lies under a neighbouring minimum, and so is no barrier from that side.", "centre": "Ge2", "centre's_charge": 1.25, "centre's_neighbours": [{"atoms": "Ge2–O5", "group": "O(Ge), which leaves", "length_ang": 1.733, "bond_order": 0.85, "charge": -0.91, "hydrogen_bonds_accepted": 0}, {"atoms": "Ge2–Cl1", "group": "Cl", "length_ang": 2.178, "bond_order": 0.83, "charge": -0.33, "hydrogen_bonds_accepted": 0, "angle_from_the_leaving_atom": 107}, {"atoms": "Ge2–Cl3", "group": "Cl", "length_ang": 2.151, "bond_order": 0.88, "charge": -0.29, "hydrogen_bonds_accepted": 0, "angle_from_the_leaving_atom": 111}, {"atoms": "Ge2–Cl4", "group": "Cl", "length_ang": 2.154, "bond_order": 0.87, "charge": -0.29, "hydrogen_bonds_accepted": 0, "angle_from_the_leaving_atom": 117}, {"atoms": "Ge2–F7", "group": "F", "length_ang": 3.102, "bond_order": 0.04, "charge": -0.68, "hydrogen_bonds_accepted": 3, "angle_from_the_leaving_atom": 73}]}, {"point": "intermediate 1", "what": "an adduct", "molecules": "Ge₂H₃OCl₃F⁻ + 3 H₂O", "free_energy_at_25_C_kJ_per_mol": {"ωB97M-V": -7.8, "PBE0-D3(BJ)": 0.7, "r²SCAN-D4": -10.8, "LC-ωPBE-D3(BJ)": 4.3, "ωB97M-V in C-PCM": -19.5}, "energy_without_thermal_terms_by_ωB97M-V_kJ_per_mol": -82.6, "centre": "Ge2", "centre's_charge": 1.31, "centre's_neighbours": [{"atoms": "Ge2–O5", "group": "O(Ge), which leaves", "length_ang": 1.795, "bond_order": 0.72, "charge": -0.89, "hydrogen_bonds_accepted": 2}, {"atoms": "Ge2–Cl1", "group": "Cl", "length_ang": 2.211, "bond_order": 0.8, "charge": -0.36, "hydrogen_bonds_accepted": 0, "angle_from_the_leaving_atom": 121}, {"atoms": "Ge2–Cl3", "group": "Cl", "length_ang": 2.211, "bond_order": 0.8, "charge": -0.36, "hydrogen_bonds_accepted": 0, "angle_from_the_leaving_atom": 121}, {"atoms": "Ge2–Cl4", "group": "Cl", "length_ang": 2.324, "bond_order": 0.64, "charge": -0.47, "hydrogen_bonds_accepted": 0, "angle_from_the_leaving_atom": 89}, {"atoms": "Ge2–F7", "group": "F", "length_ang": 1.853, "bond_order": 0.48, "charge": -0.62, "hydrogen_bonds_accepted": 0, "angle_from_the_leaving_atom": 90}]}, {"point": "saddle 2", "what": "Between the two ends of its descents, Ge2–O8 forms.", "unstable_mode_per_cm": "74i", "that_mode_mostly_changes": ["Ge2–O8"], "free_energy_at_25_C_kJ_per_mol": {"ωB97M-V": 7.3, "PBE0-D3(BJ)": 18.8, "r²SCAN-D4": 3.8, "LC-ωPBE-D3(BJ)": 22.8, "ωB97M-V in C-PCM": -9.9}, "energy_without_thermal_terms_by_ωB97M-V_kJ_per_mol": -68.9, "centre": "Ge2", "centre's_charge": 1.31, "centre's_neighbours": [{"atoms": "Ge2–O5", "group": "O(Ge), which leaves", "length_ang": 1.801, "bond_order": 0.72, "charge": -0.9, "hydrogen_bonds_accepted": 1}, {"atoms": "Ge2–Cl1", "group": "Cl", "length_ang": 2.301, "bond_order": 0.66, "charge": -0.46, "hydrogen_bonds_accepted": 0, "angle_from_the_leaving_atom": 89}, {"atoms": "Ge2–Cl3", "group": "Cl", "length_ang": 2.216, "bond_order": 0.77, "charge": -0.39, "hydrogen_bonds_accepted": 0, "angle_from_the_leaving_atom": 107}, {"atoms": "Ge2–Cl4", "group": "Cl", "length_ang": 2.257, "bond_order": 0.74, "charge": -0.39, "hydrogen_bonds_accepted": 0, "angle_from_the_leaving_atom": 148}, {"atoms": "Ge2–F7", "group": "F", "length_ang": 1.848, "bond_order": 0.49, "charge": -0.61, "hydrogen_bonds_accepted": 0, "angle_from_the_leaving_atom": 89}, {"atoms": "Ge2–O8", "group": "OH₂", "length_ang": 3.045, "bond_order": 0.05, "charge": -0.82, "hydrogen_bonds_accepted": 0, "angle_from_the_leaving_atom": 74}]}, {"point": "intermediate 2", "what": "an adduct", "molecules": "Ge₂H₅O₂Cl₃F⁻ + 2 H₂O", "free_energy_at_25_C_kJ_per_mol": {"ωB97M-V": -5.6, "PBE0-D3(BJ)": 6.4, "r²SCAN-D4": -13.5, "LC-ωPBE-D3(BJ)": 10.6, "ωB97M-V in C-PCM": -30.4}, "energy_without_thermal_terms_by_ωB97M-V_kJ_per_mol": -91.9, "centre": "Ge2", "centre's_charge": 1.33, "centre's_neighbours": [{"atoms": "Ge2–O5", "group": "O(Ge), which leaves", "length_ang": 1.834, "bond_order": 0.64, "charge": -0.92, "hydrogen_bonds_accepted": 1}, {"atoms": "Ge2–Cl1", "group": "Cl", "length_ang": 2.299, "bond_order": 0.66, "charge": -0.47, "hydrogen_bonds_accepted": 0, "angle_from_the_leaving_atom": 96}, {"atoms": "Ge2–Cl3", "group": "Cl", "length_ang": 2.334, "bond_order": 0.64, "charge": -0.48, "hydrogen_bonds_accepted": 0, "angle_from_the_leaving_atom": 171}, {"atoms": "Ge2–Cl4", "group": "Cl", "length_ang": 2.318, "bond_order": 0.64, "charge": -0.47, "hydrogen_bonds_accepted": 0, "angle_from_the_leaving_atom": 90}, {"atoms": "Ge2–F7", "group": "F", "length_ang": 1.844, "bond_order": 0.49, "charge": -0.62, "hydrogen_bonds_accepted": 0, "angle_from_the_leaving_atom": 91}, {"atoms": "Ge2–O8", "group": "OH₂", "length_ang": 2.078, "bond_order": 0.36, "charge": -0.69, "hydrogen_bonds_accepted": 0, "angle_from_the_leaving_atom": 87}]}, {"point": "saddle 3", "what": "Between the two ends of its descents, H17 moves from O10 to O5, H18 moves from O8 to O9 and H19 moves from O9 to O10.", "unstable_mode_per_cm": "672i", "that_mode_mostly_changes": ["O10–H19", "O9–H19"], "free_energy_at_25_C_kJ_per_mol": {"ωB97M-V": 16.8, "PBE0-D3(BJ)": 21.0, "r²SCAN-D4": -3.7, "LC-ωPBE-D3(BJ)": 29.4, "ωB97M-V in C-PCM": -8.1}, "energy_without_thermal_terms_by_ωB97M-V_kJ_per_mol": -61.2, "centre": "Ge2", "centre's_charge": 1.35, "centre's_neighbours": [{"atoms": "Ge2–O5", "group": "O(Ge), which leaves", "length_ang": 1.867, "bond_order": 0.59, "charge": -0.9, "hydrogen_bonds_accepted": 1}, {"atoms": "Ge2–Cl1", "group": "Cl", "length_ang": 2.351, "bond_order": 0.61, "charge": -0.5, "hydrogen_bonds_accepted": 0, "angle_from_the_leaving_atom": 92}, {"atoms": "Ge2–Cl3", "group": "Cl", "length_ang": 2.384, "bond_order": 0.58, "charge": -0.52, "hydrogen_bonds_accepted": 0, "angle_from_the_leaving_atom": 177}, {"atoms": "Ge2–Cl4", "group": "Cl", "length_ang": 2.354, "bond_order": 0.6, "charge": -0.51, "hydrogen_bonds_accepted": 0, "angle_from_the_leaving_atom": 90}, {"atoms": "Ge2–F7", "group": "F", "length_ang": 1.855, "bond_order": 0.47, "charge": -0.63, "hydrogen_bonds_accepted": 0, "angle_from_the_leaving_atom": 90}, {"atoms": "Ge2–O8", "group": "OH", "length_ang": 1.897, "bond_order": 0.56, "charge": -0.83, "hydrogen_bonds_accepted": 1, "angle_from_the_leaving_atom": 91}], "other_changing_bonds": [{"atoms": "O5–H17", "length_ang": 1.488, "bond_order": 0.2}, {"atoms": "O8–H18", "length_ang": 1.491, "bond_order": 0.21}, {"atoms": "O9–H18", "length_ang": 1.042, "bond_order": 0.63}, {"atoms": "O9–H19", "length_ang": 1.205, "bond_order": 0.42}, {"atoms": "O10–H17", "length_ang": 1.041, "bond_order": 0.63}, {"atoms": "O10–H19", "length_ang": 1.213, "bond_order": 0.41}]}, {"point": "intermediate 3", "what": "an adduct", "molecules": "Ge₂H₅O₂Cl₃F⁻ + 2 H₂O", "free_energy_at_25_C_kJ_per_mol": {"ωB97M-V": -10.8, "PBE0-D3(BJ)": 3.4, "r²SCAN-D4": -15.9, "LC-ωPBE-D3(BJ)": 5.6, "ωB97M-V in C-PCM": -35.9}, "energy_without_thermal_terms_by_ωB97M-V_kJ_per_mol": -94.1, "centre": "Ge2", "centre's_charge": 1.35, "centre's_neighbours": [{"atoms": "Ge2–O5", "group": "OH(Ge), which leaves", "length_ang": 1.997, "bond_order": 0.41, "charge": -0.77, "hydrogen_bonds_accepted": 0}, {"atoms": "Ge2–Cl1", "group": "Cl", "length_ang": 2.315, "bond_order": 0.65, "charge": -0.48, "hydrogen_bonds_accepted": 0, "angle_from_the_leaving_atom": 175}, {"atoms": "Ge2–Cl3", "group": "Cl", "length_ang": 2.31, "bond_order": 0.64, "charge": -0.49, "hydrogen_bonds_accepted": 0, "angle_from_the_leaving_atom": 88}, {"atoms": "Ge2–Cl4", "group": "Cl", "length_ang": 2.351, "bond_order": 0.6, "charge": -0.51, "hydrogen_bonds_accepted": 0, "angle_from_the_leaving_atom": 87}, {"atoms": "Ge2–F7", "group": "F", "length_ang": 1.84, "bond_order": 0.5, "charge": -0.6, "hydrogen_bonds_accepted": 0, "angle_from_the_leaving_atom": 84}, {"atoms": "Ge2–O10", "group": "OH", "length_ang": 1.856, "bond_order": 0.62, "charge": -0.85, "hydrogen_bonds_accepted": 1, "angle_from_the_leaving_atom": 90}]}, {"point": "saddle 4", "what": "Between the two ends of its descents, Ge2–O5 breaks.", "unstable_mode_per_cm": "55i", "that_mode_mostly_changes": ["Ge2–O5"], "free_energy_at_25_C_kJ_per_mol": {"ωB97M-V": 16.8, "PBE0-D3(BJ)": 28.6, "r²SCAN-D4": 13.0, "LC-ωPBE-D3(BJ)": 32.2, "ωB97M-V in C-PCM": 0.9}, "energy_without_thermal_terms_by_ωB97M-V_kJ_per_mol": -65.1, "centre": "Ge2", "centre's_charge": 1.31, "centre's_neighbours": [{"atoms": "Ge2–O5", "group": "OH(Ge), which leaves", "length_ang": 2.83, "bond_order": 0.08, "charge": -0.82, "hydrogen_bonds_accepted": 1}, {"atoms": "Ge2–Cl1", "group": "Cl", "length_ang": 2.28, "bond_order": 0.69, "charge": -0.44, "hydrogen_bonds_accepted": 0, "angle_from_the_leaving_atom": 83}, {"atoms": "Ge2–Cl3", "group": "Cl", "length_ang": 2.251, "bond_order": 0.74, "charge": -0.38, "hydrogen_bonds_accepted": 0, "angle_from_the_leaving_atom": 78}, {"atoms": "Ge2–Cl4", "group": "Cl", "length_ang": 2.222, "bond_order": 0.76, "charge": -0.4, "hydrogen_bonds_accepted": 0, "angle_from_the_leaving_atom": 179}, {"atoms": "Ge2–F7", "group": "F", "length_ang": 1.858, "bond_order": 0.48, "charge": -0.61, "hydrogen_bonds_accepted": 1, "angle_from_the_leaving_atom": 85}, {"atoms": "Ge2–O10", "group": "OH", "length_ang": 1.826, "bond_order": 0.69, "charge": -0.83, "hydrogen_bonds_accepted": 1, "angle_from_the_leaving_atom": 76}]}, {"point": "the products' complex", "molecules": "GeHOCl₃F⁻ + GeH₄O + 2 H₂O", "free_energy_at_25_C_kJ_per_mol": {"ωB97M-V": -1.5, "PBE0-D3(BJ)": 2.9, "r²SCAN-D4": -8.1, "LC-ωPBE-D3(BJ)": 9.9, "ωB97M-V in C-PCM": -20.2}, "energy_without_thermal_terms_by_ωB97M-V_kJ_per_mol": -77.7, "centre": "Ge2", "centre's_charge": 1.33, "centre's_neighbours": [{"atoms": "Ge2–O5", "group": "OH(Ge), which leaves", "length_ang": 4.04, "bond_order": 0, "charge": -0.86, "hydrogen_bonds_accepted": 1}, {"atoms": "Ge2–Cl1", "group": "Cl", "length_ang": 2.326, "bond_order": 0.63, "charge": -0.48, "hydrogen_bonds_accepted": 0}, {"atoms": "Ge2–Cl3", "group": "Cl", "length_ang": 2.214, "bond_order": 0.78, "charge": -0.38, "hydrogen_bonds_accepted": 0}, {"atoms": "Ge2–Cl4", "group": "Cl", "length_ang": 2.215, "bond_order": 0.79, "charge": -0.37, "hydrogen_bonds_accepted": 0}, {"atoms": "Ge2–F7", "group": "F", "length_ang": 1.85, "bond_order": 0.49, "charge": -0.64, "hydrogen_bonds_accepted": 0}, {"atoms": "Ge2–O10", "group": "OH", "length_ang": 1.79, "bond_order": 0.75, "charge": -0.84, "hydrogen_bonds_accepted": 1}]}], "barrier": {"at_25_C_kJ_per_mol": {"ωB97M-V": 41.5, "PBE0-D3(BJ)": 45.9, "r²SCAN-D4": 40.4, "LC-ωPBE-D3(BJ)": 44.2, "ωB97M-V in C-PCM": 49.2}, "range_over_the_methods_kJ_per_mol": 8.8, "that_range_as_percent_of_ωB97M-V's_barrier": 21, "by_ωB97M-V_it_runs": "from the separate reactants to the reactants' complex", "its_parts_by_ωB97M-V_kJ_per_mol": {"energy_in_a_vacuum": -15.6, "the_continuum": -10.6, "zero_point_energy": 10.3, "thermal_enthalpy": 0.2, "minus_T_times_entropy": 57.2}, "the_same_rise_by_the_structures'_B3LYP-D4_kJ_per_mol": 39.2}, "rates": [{"celsius": 25, "barrier_by_ωB97M-V_kJ_per_mol": 41.5, "log10_of_the_rate_per_second_with_1_mol_per_L_of_etchant": {"ωB97M-V": 5.5, "PBE0-D3(BJ)": 4.7, "r²SCAN-D4": 5.7, "LC-ωPBE-D3(BJ)": 5.1, "ωB97M-V in C-PCM": 4.2}}, {"celsius": 80, "barrier_by_ωB97M-V_kJ_per_mol": 52.4, "log10_of_the_rate_per_second_with_1_mol_per_L_of_etchant": {"ωB97M-V": 5.1, "PBE0-D3(BJ)": 4.4, "r²SCAN-D4": 5.2, "LC-ωPBE-D3(BJ)": 4.7, "ωB97M-V in C-PCM": 4.0}}], "another_path": {"mechanism": "associative: the centre takes a new group, and the bond breaks afterwards", "points": ["the reactants' complex", {"point": "saddle 5", "what": "Between the two ends of its descents, Ge2–O8 forms.", "unstable_mode_per_cm": "55i", "that_mode_mostly_changes": ["Ge2–O8"], "free_energy_at_25_C_kJ_per_mol": {"ωB97M-V": 49.7, "PBE0-D3(BJ)": 54.4, "r²SCAN-D4": 49.6, "LC-ωPBE-D3(BJ)": 55.9, "ωB97M-V in C-PCM": 49.7}, "energy_without_thermal_terms_by_ωB97M-V_kJ_per_mol": -22.1, "centre": "Ge2", "centre's_charge": 1.25, "centre's_neighbours": [{"atoms": "Ge2–O5", "group": "O(Ge), which leaves", "length_ang": 1.741, "bond_order": 0.83, "charge": -0.89, "hydrogen_bonds_accepted": 1}, {"atoms": "Ge2–Cl1", "group": "Cl", "length_ang": 2.192, "bond_order": 0.81, "charge": -0.35, "hydrogen_bonds_accepted": 0, "angle_from_the_leaving_atom": 104}, {"atoms": "Ge2–Cl3", "group": "Cl", "length_ang": 2.16, "bond_order": 0.86, "charge": -0.3, "hydrogen_bonds_accepted": 0, "angle_from_the_leaving_atom": 118}, {"atoms": "Ge2–Cl4", "group": "Cl", "length_ang": 2.155, "bond_order": 0.88, "charge": -0.29, "hydrogen_bonds_accepted": 0, "angle_from_the_leaving_atom": 114}, {"atoms": "Ge2–O8", "group": "OH₂", "length_ang": 2.8, "bond_order": 0.09, "charge": -0.81, "hydrogen_bonds_accepted": 0, "angle_from_the_leaving_atom": 75}]}, {"point": "intermediate 4", "what": "an adduct", "molecules": "Ge₂H₅O₂Cl₃ + F⁻ + 2 H₂O", "free_energy_at_25_C_kJ_per_mol": {"ωB97M-V": 26.6, "PBE0-D3(BJ)": 29.2, "r²SCAN-D4": 18.9, "LC-ωPBE-D3(BJ)": 33.7, "ωB97M-V in C-PCM": 18.7}, "energy_without_thermal_terms_by_ωB97M-V_kJ_per_mol": -42.9, "centre": "Ge2", "centre's_charge": 1.27, "centre's_neighbours": [{"atoms": "Ge2–O5", "group": "O(Ge), which leaves", "length_ang": 1.774, "bond_order": 0.77, "charge": -0.91, "hydrogen_bonds_accepted": 1}, {"atoms": "Ge2–Cl1", "group": "Cl", "length_ang": 2.318, "bond_order": 0.64, "charge": -0.45, "hydrogen_bonds_accepted": 0, "angle_from_the_leaving_atom": 95}, {"atoms": "Ge2–Cl3", "group": "Cl", "length_ang": 2.205, "bond_order": 0.8, "charge": -0.35, "hydrogen_bonds_accepted": 0, "angle_from_the_leaving_atom": 119}, {"atoms": "Ge2–Cl4", "group": "Cl", "length_ang": 2.199, "bond_order": 0.81, "charge": -0.34, "hydrogen_bonds_accepted": 0, "angle_from_the_leaving_atom": 121}, {"atoms": "Ge2–O8", "group": "OH₂", "length_ang": 2.0, "bond_order": 0.43, "charge": -0.72, "hydrogen_bonds_accepted": 0, "angle_from_the_leaving_atom": 88}]}, {"point": "saddle 6", "what": "Between the two ends of its descents, H15 moves from O10 to F7 and H19 moves from O8 to O10.", "unstable_mode_per_cm": "740i", "that_mode_mostly_changes": ["O8–H19", "O10–H19"], "free_energy_at_25_C_kJ_per_mol": {"ωB97M-V": 40.6, "PBE0-D3(BJ)": 35.9, "r²SCAN-D4": 21.8, "LC-ωPBE-D3(BJ)": 45.2, "ωB97M-V in C-PCM": 23.8}, "energy_without_thermal_terms_by_ωB97M-V_kJ_per_mol": -27.9, "centre": "Ge2", "centre's_charge": 1.28, "centre's_neighbours": [{"atoms": "Ge2–O5", "group": "O(Ge), which leaves", "length_ang": 1.774, "bond_order": 0.78, "charge": -0.93, "hydrogen_bonds_accepted": 0}, {"atoms": "Ge2–Cl1", "group": "Cl", "length_ang": 2.223, "bond_order": 0.78, "charge": -0.38, "hydrogen_bonds_accepted": 0, "angle_from_the_leaving_atom": 120}, {"atoms": "Ge2–Cl3", "group": "Cl", "length_ang": 2.356, "bond_order": 0.6, "charge": -0.48, "hydrogen_bonds_accepted": 0, "angle_from_the_leaving_atom": 94}, {"atoms": "Ge2–Cl4", "group": "Cl", "length_ang": 2.22, "bond_order": 0.78, "charge": -0.38, "hydrogen_bonds_accepted": 0, "angle_from_the_leaving_atom": 120}, {"atoms": "Ge2–O8", "group": "OH", "length_ang": 1.916, "bond_order": 0.52, "charge": -0.78, "hydrogen_bonds_accepted": 1, "angle_from_the_leaving_atom": 90}], "other_changing_bonds": [{"atoms": "F7–H15", "length_ang": 1.312, "bond_order": 0.27}, {"atoms": "O8–H19", "length_ang": 1.231, "bond_order": 0.4}, {"atoms": "O10–H15", "length_ang": 1.084, "bond_order": 0.56}, {"atoms": "O10–H19", "length_ang": 1.191, "bond_order": 0.44}]}, {"point": "intermediate 5", "what": "an adduct", "molecules": "Ge₂H₄O₂Cl₃⁻ + HF + 2 H₂O", "free_energy_at_25_C_kJ_per_mol": {"ωB97M-V": 7.5, "PBE0-D3(BJ)": 8.2, "r²SCAN-D4": 1.5, "LC-ωPBE-D3(BJ)": 16.2, "ωB97M-V in C-PCM": -13.3}, "energy_without_thermal_terms_by_ωB97M-V_kJ_per_mol": -69.8, "centre": "Ge2", "centre's_charge": 1.32, "centre's_neighbours": [{"atoms": "Ge2–O5", "group": "O(Ge), which leaves", "length_ang": 1.784, "bond_order": 0.74, "charge": -0.9, "hydrogen_bonds_accepted": 1}, {"atoms": "Ge2–Cl1", "group": "Cl", "length_ang": 2.305, "bond_order": 0.65, "charge": -0.48, "hydrogen_bonds_accepted": 0, "angle_from_the_leaving_atom": 91}, {"atoms": "Ge2–Cl3", "group": "Cl", "length_ang": 2.413, "bond_order": 0.53, "charge": -0.53, "hydrogen_bonds_accepted": 0, "angle_from_the_leaving_atom": 91}, {"atoms": "Ge2–Cl4", "group": "Cl", "length_ang": 2.211, "bond_order": 0.79, "charge": -0.36, "hydrogen_bonds_accepted": 0, "angle_from_the_leaving_atom": 118}, {"atoms": "Ge2–O8", "group": "OH", "length_ang": 1.813, "bond_order": 0.72, "charge": -0.82, "hydrogen_bonds_accepted": 1, "angle_from_the_leaving_atom": 121}]}, {"point": "saddle 7", "what": "Between the two ends of its descents, Ge2–F7 forms, H16 moves from F7 to O9, H17 moves from O8 to O5 and H18 moves from O9 to O8.", "unstable_mode_per_cm": "165i", "that_mode_mostly_changes": ["O9–H16", "Ge2–F7", "F7–H16"], "free_energy_at_25_C_kJ_per_mol": {"ωB97M-V": 32.0, "PBE0-D3(BJ)": 40.4, "r²SCAN-D4": 20.5, "LC-ωPBE-D3(BJ)": 46.6, "ωB97M-V in C-PCM": 13.0}, "energy_without_thermal_terms_by_ωB97M-V_kJ_per_mol": -45.6, "centre": "Ge2", "centre's_charge": 1.32, "centre's_neighbours": [{"atoms": "Ge2–O5", "group": "O(Ge), which leaves", "length_ang": 1.822, "bond_order": 0.68, "charge": -0.9, "hydrogen_bonds_accepted": 1}, {"atoms": "Ge2–Cl1", "group": "Cl", "length_ang": 2.281, "bond_order": 0.67, "charge": -0.46, "hydrogen_bonds_accepted": 0, "angle_from_the_leaving_atom": 97}, {"atoms": "Ge2–Cl3", "group": "Cl", "length_ang": 2.305, "bond_order": 0.65, "charge": -0.48, "hydrogen_bonds_accepted": 0, "angle_from_the_leaving_atom": 90}, {"atoms": "Ge2–Cl4", "group": "Cl", "length_ang": 2.392, "bond_order": 0.55, "charge": -0.52, "hydrogen_bonds_accepted": 0, "angle_from_the_leaving_atom": 91}, {"atoms": "Ge2–F7", "group": "FH", "length_ang": 2.27, "bond_order": 0.2, "charge": -0.55, "hydrogen_bonds_accepted": 0, "angle_from_the_leaving_atom": 83}, {"atoms": "Ge2–O10", "group": "OH", "length_ang": 1.834, "bond_order": 0.69, "charge": -0.87, "hydrogen_bonds_accepted": 0, "angle_from_the_leaving_atom": 164}], "other_changing_bonds": [{"atoms": "F7–H16", "length_ang": 1.107, "bond_order": 0.44}, {"atoms": "O9–H16", "length_ang": 1.248, "bond_order": 0.38}], "other_imaginary_modes_counted_as_real_per_cm": ["21i"]}, "intermediate 3", "saddle 4", "the products' complex"], "barrier_at_25_C_kJ_per_mol": {"ωB97M-V": 49.7, "PBE0-D3(BJ)": 54.4, "r²SCAN-D4": 49.6, "LC-ωPBE-D3(BJ)": 55.9, "ωB97M-V in C-PCM": 49.7}}, "net_reaction": {"about": "That bond's reaction with the neutral reagent, between separate molecules in the continuum with no explicit water, each at 1 mol/L but for water, which is pure. Against eight measured equilibria, ωB97M-V's net reactions are 28 kJ/mol (109%) too favourable for the four in which HF replaces a borate's OH, and 6 (47%) off on average for the rest. Against the NBS tables (Wagman et al., J. Phys. Chem. Ref. Data 11, Suppl. 2, 1982), ωB97M-V in SMD hydrates a lone HF 14 kJ/mol (43%) too weakly, and a water 4 kJ/mol (16%) too strongly, which by itself makes the side with HF too high.", "smiles": "F + [Cl][Ge]([Cl])([Cl])[O][GeH3] >> [F][Ge]([Cl])([Cl])[Cl] + [OH][GeH3]", "free_energy_at_25_C_kJ_per_mol": {"ωB97M-V": -0.8, "PBE0-D3(BJ)": 1.0, "r²SCAN-D4": -4.5, "LC-ωPBE-D3(BJ)": 1.0, "CCSD(T)": 5.6, "ωB97M-V in C-PCM": -0.8}, "energy_without_thermal_terms_by_ωB97M-V_kJ_per_mol": 4.7}, "other_saddles_or_held_points": {"about": "These are the structures' own B3LYP-D4 energies, with no thermal terms, above the reactants' complex. None is on the paths above.", "list": [{"between": ["intermediate 5", "intermediate 2"], "is_a_saddle": true, "energy_kJ_per_mol": 8.6, "changing_bonds_ang": ["Ge–F 2.35", "F–H 1.11", "O–H 1.25"]}]}, "starts_in_the_search": 9981, "doubts": ["Some of these results are doubtful; see the notes after them."], "series": ["Ge–OGeH₃, with OH or Cl on the centre, in which what changes is the number of Cl groups on the centre", "GeCl₃–OGeH₃ with each etchant"], "structures_ang": {"the separate cluster": ["Cl 2.172 -1.576 -2.072", "Ge 1.094 -0.013 -1.060", "Cl 0.075 1.172 -2.548", "Cl 2.530 1.259 -0.071", "O -0.002 -0.765 0.053", "Ge -1.266 -0.111 1.235", "H -1.821 -1.402 1.841", "H -0.504 0.769 2.233", "H -2.279 0.668 0.389"], "the reactants' complex": ["Cl 0.038 -3.939 -0.426", "Ge 0.584 -1.949 -1.047", "Cl 2.267 -1.301 0.117", "Cl 1.174 -2.028 -3.119", "O -0.723 -0.820 -0.798", "Ge -2.473 -0.810 -1.437", "F 0.624 2.359 1.571", "O 0.304 1.944 -0.993", "O 3.056 1.796 2.231", "O -0.792 0.193 1.977", "H -2.355 -0.635 -2.955", "H -3.074 -2.156 -1.020", "H -3.054 0.399 -0.704", "H -0.055 1.039 -1.007", "H 0.439 2.131 -0.025", "H 3.013 0.956 2.712", "H 2.108 1.999 1.984", "H -0.822 -0.201 1.087", "H -0.259 1.023 1.852"], "saddle 1": ["Cl 2.351 -3.158 -1.334", "Ge 1.162 -1.371 -0.966", "Cl 0.402 -0.807 -2.897", "Cl 2.567 0.085 -0.229", "O -0.117 -1.831 0.110", "Ge -0.415 -1.555 1.909", "F -0.490 1.187 -0.377", "O 0.263 2.175 1.891", "O 0.553 2.795 -2.111", "O -2.683 -0.080 -0.899", "H 0.837 -0.874 2.473", "H -1.673 -0.688 1.978", "H -0.624 -2.975 2.449", "H -0.014 1.758 1.026", "H 0.673 1.453 2.389", "H 1.318 2.343 -2.495", "H 0.170 2.143 -1.457", "H -2.446 -1.008 -0.758", "H -1.835 0.411 -0.701"], "intermediate 1": ["Cl 0.338 -0.380 3.799", "Ge 1.030 -0.840 1.750", "Cl 3.034 -1.735 1.482", "Cl 1.883 1.306 1.484", "O -0.043 -0.562 0.339", "Ge -1.282 -1.778 -0.296", "F 0.343 -2.549 1.949", "O -0.614 2.342 -2.297", "O -1.471 1.854 0.354", "O 1.299 0.283 -1.980", "H -0.530 -3.023 -0.777", "H -1.899 -0.985 -1.457", "H -2.293 -2.059 0.821", "H 0.094 1.662 -2.292", "H -0.986 2.273 -1.391", "H -0.913 1.046 0.421", "H -1.056 2.489 0.957", "H 2.161 0.654 -1.743", "H 0.903 0.003 -1.124"], "saddle 2": ["Cl -1.058 -2.372 0.887", "Ge -1.481 -1.036 -0.938", "Cl -3.693 -1.147 -0.859", "Cl -0.869 -2.726 -2.302", "O -0.980 0.391 0.041", "Ge -0.847 2.104 -0.591", "F -1.452 0.030 -2.448", "O 1.537 -0.802 -1.270", "O 0.274 0.382 2.462", "O 2.616 -0.357 1.247", "H -0.517 2.884 0.694", "H 0.297 2.184 -1.609", "H -2.203 2.525 -1.174", "H -0.251 0.308 1.625", "H 1.939 -0.694 -0.376", "H 0.289 1.332 2.655", "H 1.813 -0.101 1.767", "H 1.644 -1.740 -1.480", "H 2.944 -1.165 1.670"], "intermediate 2": ["Cl -2.012 -0.688 2.911", "Ge -0.335 -0.993 1.369", "Cl 0.634 -2.757 2.552", "Cl 1.111 0.500 2.395", "O -0.899 0.321 0.220", "Ge -2.108 0.057 -1.111", "F -1.328 -2.255 0.465", "O 1.139 -1.411 -0.036", "O 2.279 0.620 -1.209", "O 0.534 2.508 -0.337", "H -2.263 1.466 -1.712", "H -3.433 -0.441 -0.513", "H -1.531 -0.924 -2.144", "H 0.890 2.892 0.478", "H 1.850 -1.966 0.327", "H 2.209 0.547 -2.173", "H -0.027 1.742 -0.034", "H 1.581 -0.614 -0.487", "H 1.710 1.396 -0.960"], "saddle 3": ["Cl -2.022 -0.774 2.763", "Ge -0.251 -1.025 1.236", "Cl 0.622 -2.821 2.537", "Cl 1.034 0.526 2.453", "O -0.905 0.346 0.150", "Ge -2.267 0.125 -1.033", "F -1.293 -2.258 0.321", "O 1.177 -1.326 0.025", "O 2.407 0.629 -1.005", "O 0.654 2.211 -0.524", "H -2.493 1.553 -1.565", "H -3.509 -0.398 -0.298", "H -1.819 -0.816 -2.164", "H 0.898 2.751 0.245", "H 1.780 -1.981 0.411", "H 2.483 0.478 -1.961", "H -0.031 1.502 -0.190", "H 1.947 -0.212 -0.597", "H 1.588 1.489 -0.804"], "intermediate 3": ["Cl -3.250 -1.930 -1.070", "Ge -1.253 -0.787 -0.819", "Cl -2.292 1.014 0.188", "Cl -0.044 -2.522 -1.847", "O 0.453 0.250 -0.785", "Ge 1.103 1.314 -2.164", "F -1.465 -0.009 -2.473", "O 1.308 1.201 1.502", "O -0.377 -0.157 3.134", "O -0.863 -1.492 0.854", "H 0.096 2.444 -2.392", "H 2.431 1.813 -1.580", "H 1.281 0.373 -3.353", "H 0.757 0.574 0.125", "H -0.614 -0.696 2.332", "H 0.037 -0.781 3.748", "H 0.780 0.747 2.209", "H 2.227 0.929 1.652", "H -0.314 -2.284 0.739"], "saddle 4": ["Cl 1.705 1.705 -1.559", "Ge 1.843 -0.354 -0.590", "Cl 0.894 -1.336 -2.380", "Cl 4.003 -0.726 -0.955", "O -0.914 0.083 -0.120", "Ge -2.147 0.286 -1.452", "F 1.573 -1.960 0.305", "O -0.220 2.245 1.482", "O -0.988 -2.170 1.425", "O 1.800 0.465 1.042", "H -2.481 -1.145 -1.884", "H -3.357 1.005 -0.829", "H -1.521 1.114 -2.583", "H -1.104 -1.334 0.914", "H 1.739 -0.219 1.729", "H -0.067 -2.395 1.204", "H -0.836 0.894 0.433", "H -0.526 2.138 2.395", "H 0.603 1.702 1.423"], "the products' complex": ["Cl 1.521 1.950 -2.155", "Ge 2.374 0.151 -0.954", "Cl 1.893 -1.258 -2.593", "Cl 4.413 1.016 -0.972", "O -1.432 1.044 0.066", "Ge -2.111 0.763 -1.603", "F 3.019 -1.275 0.032", "O 0.726 -1.248 2.345", "O -1.954 -0.799 1.982", "O 1.216 0.540 0.355", "H -1.330 -0.386 -2.257", "H -3.579 0.397 -1.336", "H -1.988 2.071 -2.402", "H -1.848 -0.135 1.249", "H 1.191 -0.154 1.068", "H -2.385 -1.563 1.568", "H -0.447 0.938 0.089", "H -0.257 -1.135 2.297", "H 0.977 -0.916 3.221"], "saddle 5": ["Cl 3.206 -1.550 -2.385", "Ge 2.214 -0.592 -0.681", "Cl 3.391 1.197 -0.398", "Cl 2.500 -2.032 0.896", "O 0.561 -0.413 -1.201", "Ge -0.377 1.039 -1.855", "F -1.202 -0.606 2.175", "O 0.931 0.679 1.459", "O -1.280 -2.200 0.102", "O -2.900 1.184 1.368", "H -0.009 1.124 -3.342", "H 0.068 2.265 -1.054", "H -1.829 0.623 -1.607", "H 1.522 0.704 2.225", "H -1.285 -1.639 0.923", "H -0.665 -1.715 -0.480", "H 0.131 0.163 1.765", "H -2.248 0.493 1.674", "H -2.728 1.276 0.419"], "intermediate 4": ["Cl 3.456 -0.283 -1.598", "Ge 1.893 0.366 -0.014", "Cl 2.738 2.398 0.116", "Cl 2.580 -1.168 1.405", "O 0.489 0.079 -1.059", "Ge 0.341 0.108 -2.889", "F -0.839 -0.632 2.474", "O 0.633 0.920 1.436", "O -1.171 -1.915 0.112", "O -3.252 0.493 2.344", "H -1.176 0.262 -3.067", "H 0.861 -1.228 -3.432", "H 1.126 1.319 -3.407", "H -0.032 0.177 1.909", "H -1.120 -1.565 1.029", "H -0.622 -1.274 -0.384", "H 0.061 1.652 1.147", "H -2.359 0.073 2.390", "H -3.606 0.218 1.486"], "saddle 6": ["Cl 0.742 -3.095 -0.991", "Ge 1.330 -1.214 0.038", "Cl 3.444 -1.302 -0.999", "Cl 2.304 -1.302 2.031", "O 0.910 0.349 -0.687", "Ge 1.753 1.452 -1.868", "F -2.796 1.375 0.919", "O -0.348 -1.237 0.963", "O -2.506 -0.738 -0.586", "O -0.931 0.715 2.265", "H 0.718 2.577 -2.029", "H 1.984 0.695 -3.183", "H 3.056 1.960 -1.236", "H -1.111 -1.201 0.322", "H -1.773 1.073 1.682", "H -2.707 0.082 -0.052", "H -3.263 -1.326 -0.448", "H -0.231 1.384 2.199", "H -0.576 -0.247 1.658"], "intermediate 5": ["Cl -1.200 -1.699 -2.080", "Ge 0.729 -1.407 -0.853", "Cl 2.660 -1.220 0.582", "Cl 1.969 -2.428 -2.371", "O 0.581 0.367 -0.959", "Ge 1.881 1.662 -1.001", "F -0.951 2.928 1.937", "O -0.051 -2.340 0.492", "O -2.298 -1.105 1.545", "O -1.659 1.252 0.335", "H 1.168 2.797 -1.751", "H 3.080 1.104 -1.777", "H 2.219 2.047 0.444", "H -1.965 0.428 0.796", "H 0.585 -2.420 1.224", "H -1.544 -1.620 1.171", "H -0.871 0.959 -0.187", "H -3.092 -1.523 1.179", "H -1.241 2.216 1.274"], "saddle 7": ["Cl 0.429 -0.778 3.384", "Ge -0.614 0.100 1.554", "Cl -1.731 -1.830 0.972", "Cl 0.281 2.292 1.895", "O 0.684 -0.291 0.337", "Ge 2.356 0.410 0.156", "F -1.612 1.046 -0.252", "O 0.246 -1.825 -1.814", "O -1.328 0.166 -2.418", "O -2.147 0.684 2.375", "H 2.266 1.736 -0.613", "H 3.058 -0.672 -0.684", "H 3.009 0.564 1.535", "H -0.849 0.795 -2.982", "H -1.988 1.593 2.676", "H -1.460 0.644 -1.272", "H 0.410 -1.380 -0.938", "H -0.728 -0.641 -2.309", "H -0.280 -2.612 -1.602"]}, "notes_on_the_results": {"doubts": ["The highest point of the climb is the reactants' complex, and no saddle, so the barrier is only a rough one."]}, "run_times": ["search by a learned potential (OrbMol-v2) plus a model of solvation, 2 runs (10 to 19 atoms): 170 to 1,571 s each on 16 vCPUs (AMD EPYC, Intel Xeon).", "convergence of saddles, with the descents to their ends, by B3LYP-D4 in C-PCM water, in PySCF, 10 runs (19 atoms): 294 to 1,748 s each on 8 vCPUs (AMD EPYC).", "relaxation of the lowest candidates by B3LYP-D4 in C-PCM water, in PySCF, 7 runs (19 atoms): 309 to 868 s each on 8 vCPUs (AMD EPYC, Intel Xeon).", "vibrations by B3LYP-D4 in C-PCM water, in PySCF, 15 runs (9 to 19 atoms): 152 to 1,402 s each on 16 vCPUs (AMD EPYC, Intel Xeon).", "def2-TZVPD single points in PySCF, in four functionals in SMD water, and in ωB97M-V also in C-PCM and a vacuum, 21 runs (2 to 19 atoms): 11 to 1,357 s each on 4 vCPUs (AMD EPYC, Intel Xeon).", "search by a learned potential (OrbMol-v2) plus a model of solvation, 4 runs (2 to 9 atoms): 11 to 203 s each on 4 vCPUs (AMD EPYC).", "relaxation of the lowest candidates by B3LYP-D4 in C-PCM water, in PySCF, 5 runs (2 to 10 atoms): 12 to 278 s each on 4 vCPUs (AMD EPYC, Intel Xeon).", "vibrations by B3LYP-D4 in C-PCM water, in PySCF, 4 runs (2 to 10 atoms): 7 to 78 s each on 4 vCPUs (AMD EPYC, Intel Xeon)."]}